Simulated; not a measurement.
{"formula": "SrLa", "space_group": "P4/nmm", "property": "altermagnetism and spin splitting", "method": {"name": "r²SCAN", "program": "dft", "known_error": "Its classing of a given order agreed with a second analysis for all 137 antiferromagnets in our tests, so it is as sure as the calculated order and structure."}, "caution": "The crystal's structure or ground state is in some doubt; see the notes after the results.", "values": {"is_altermagnet": false}, "structure": {"origin_choice": 2, "cell": {"a": 4.007, "c": 11.652}, "sites": [["Sr", "2c", 0.25, 0.25, 0.1455], ["La", "2c", 0.25, 0.25, 0.6009]], "relaxed_in": "r²SCAN", "starting_structure": "a calculated one from the Alexandria database"}, "ground_state": {"method": "r²SCAN", "program": "dft", "energy_above_hull_meV_per_atom": 65, "magnetic_order": "antiferromagnetic"}, "notes_on_the_results": {"notes": ["In the calculated order, spins are parallel out to 8.96 Å, and opposed in all of the La–La pairs at 9.72 Å and in none at 10.48 Å. The real crystal's pattern can be another.", "It isn't an altermagnet, since a translation takes one spin's atoms to the other's, which makes the two spins' bands the same at every k-point. None of the orders that were searched is one.", "The remaining notes are on the crystal's structure and ground state.", "DFT often gives a metal weak moments that the real one lacks, so this one's may not be real."]}}